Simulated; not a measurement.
{"formula": "CaCu5Ga7", "space_group": "Imm2", "property": "Bader charges", "method": {"name": "r²SCAN, with Bader's analysis of the density", "program": "our DFT code", "known_error": "In our tests on over 100 crystals, our DFT code's and VASP's mean charges of an element differed by 0.01 e in the median, and by about 0.3 e at most, in perchlorates, where our DFT code's match a calculation with all the electrons."}, "notes": ["Sites are numbered by element in the order of the structure's list, and are given only where an element's atoms differ by 0.05 e or more.", "A Bader charge is not an oxidation state: in a salt it's usually smaller, and in an alloy it also counts how the atoms share the space.", "Our own script averages the atoms' charges, and gives any maximum of the density on a bond between two like atoms of a non-metal or metalloid to those atoms.", "Electrons between the atoms, as in an electride, count as an atom's unless the density has a maximum there."], "values": {"mean_charges_e": {"Ca": 1.32, "Cu": -0.23, "Ga": -0.02}, "charges_of_unlike_sites_e": {"Ga1": -0.06, "Ga2": -0.01, "Ga3": -0.06, "Ga4": -0.03, "Ga5": 0.02}, "mean_basin_volumes_Å3": {"Ca": 13.0, "Cu": 13.6, "Ga": 16.0}}, "structure": {"cell": {"a": 5.156, "b": 8.723, "c": 8.571}, "sites": [["Ca", "2a", 0, 0, 0], ["Cu", "2b", 0, 0.5, 0.2705], ["Cu", "8e", 0.2474, 0.2512, 0.7493], ["Ga", "2a", 0, 0, 0.3527], ["Ga", "2a", 0, 0, 0.6546], ["Ga", "2b", 0, 0.5, 0.7322], ["Ga", "4d", 0, 0.2951, 0.4927], ["Ga", "4d", 0, 0.346, 0.0102]], "relaxed_in": "r²SCAN", "starting_structure": "a calculated one from the Alexandria database"}, "ground_state": {"method": "r²SCAN", "program": "our DFT code", "energy_above_hull_meV_per_atom": 19, "magnetic_order": "none"}, "run_times": {"this_property": ["Our DFT code, r²SCAN single point with Bader charges (13 atoms, 500 k-points): 35 s on 16 vCPUs (AMD EPYC)."]}}